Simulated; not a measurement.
{"material": "amorphous WO₃", "defect": "Re in place of W", "method": "These results are calculated by density functional theory, in the hybrid HSE06 unless a key names another functional. The film is modelled by 6 periodic cells, with no surface, which were chosen from 7 for a low energy and a wide gap. First the learned potential PET-MAD-S 1.6 quenched them from the melt at about 70 K/ps, with springs to keep hot anions from pairing. r²SCAN then aged each by keeping whichever of over 100 local disturbances lowered it, and r²SCAN+rVV10 relaxed it to zero stress. Plain r²SCAN then relaxed its atoms once more. Each site is a random W atom of a cell. The film only relaxes about the defect, and isn't melted or annealed with it, so an impurity that was there during growth may be bonded otherwise. Our plane-wave PAW DFT code relaxed each charge at fixed volume and spin, first in r²SCAN (500 eV) from distorted starts and from the neighbouring charges' structures, and then in HSE06 (450 eV) from the best of those, at Γ. Spin–orbit coupling and zero-point motion are left out. Charged cells have Kumagai and Oba's correction, and vertical levels that of Gake et al., both in our own code, with the film's dielectric constants from perturbation theory in r²SCAN, at Γ in one to three of its cells.", "known_error": "In our tests, mostly on vacancies, H and main-group guests in oxides and nitrides, a site's thermodynamic level in HSE06 moved by 0.05 eV in VASP at the same structures (root mean square), by 0.2 in a cell four times as large, and by 0.2 with 60% more starts, which moved a mean of six sites by 0.1. Most hardly moved, and a few by 1 eV or more. Those starts moved HSE06's vertical levels by 0.4 eV, and formation energies in both HSE06 and r²SCAN by 0.2, apart from two sites in Si₃N₄. Where we compared them, HSE06's gaps of such cells lay from about 1.5 eV under measured ones (SiO₂ and AlN) to about 1 over (Nb₂O₅), so whether a level near an edge is in a real film's gap isn't settled.", "check_against_measurements": "In HSE06, eleven vertical levels in amorphous oxides were 0.9 eV from measured absorption, photoemission and detrapping energies (root mean square), which misses our bar of 0.6, though an absorption also has the attraction that these leave out. The error in a change was 1.2 eV, against 2.1 for predicting none. HSE06's thermodynamic levels in two silicate glasses failed against redox potentials in melts: under 80% of pairs were in order, and changes were worse than predicting none. A melt compensates each charge and these cells don't, and the errors follow the defect's charge, by about 1 eV for each unit.", "definitions": "A level is the Fermi level at which two relaxed charges are equal in energy, whatever barrier lies between them. A vertical level keeps the atoms of its first charge, and has no attraction between electron and hole. Each method's edges are its own highest filled and lowest empty levels of the same cell with nothing added. They can be tail states, and they and the film's own traps can lie on the miscoordinated atoms that a fast quench leaves. U is the level at which a charge gains an electron less that at which it loses one. It is given only at sites where every carrier is on or beside the defect, and the spin on the Re changes in both steps with no bond between anions made or broken, so its mean needn't be the difference of the mean levels. A carrier counts as spread if under about half of it lies in a sphere of 15 atoms' volume. So small a cell can't hold a shallow, hydrogen-like state. A state with no unpaired electron is spin-restricted. Each method has its own state of each charge, which is the lowest that it found, except that one with a spread carrier has to be 0.7 eV lower to count, and one with a carrier trapped elsewhere 0.5 eV. Charges that weren't tried can be lower, as the film itself can trap further carriers. A bond is any contact within 0.45 Å of the covalent radii's sum that no third atom bridges at over 80°. Formation energies have the Fermi level at the method's own valence edge, and exchange atoms with hcp Re and bcc W. They leave out what the glass itself gained, where undoing the defect shows a gain. If the Re held all the change, its formal valence would be the charge plus 6. An atom's spin or share is that in its Voronoi cell.", "charges_tried": ["+1", "0", "−1", "−2", "−3"], "site": "6 of 6", "place_angstrom": [10.35, 13.43, 9.11], "bonds_of_the_W_that_was_there_in_r2scan": "O at 1.70, O at 1.76, O at 1.82, O at 1.85 Å", "the_host_cells_atoms_by_number_of_bonds_in_r2scan": {"O": {"1": 21, "2": 57, "3": 3}, "W": {"4": 4, "5": 10, "6": 13}}, "structure_before_relaxing_made_from_the_r2scan_host": {"lattice_angstrom": [[12.818, -0.626, 0.386], [-0.634, 13.418, -0.146], [0.397, -0.143, 13.068]], "positions_angstrom": {"O1": [1.51, 5.16, 4.54], "O2": [4.55, 10.48, 3.05], "O3": [9.74, 9.79, 2.03], "O4": [10.99, 12.22, 1.37], "O5": [0.11, 6.34, 6.6], "O6": [12.67, 10.28, 1.4], "O7": [3.08, 13.55, 7.87], "O8": [0.74, 8.16, 2.77], "O9": [7.07, 10.0, 2.17], "O10": [9.64, 12.09, 12.38], "O11": [1.46, 9.26, 10.87], "O12": [0.06, 8.62, 5.39], "O13": [5.07, 10.85, 0.42], "O14": [7.03, 4.53, 1.47], "O15": [9.37, 3.43, 2.21], "O16": [4.3, 1.3, 5.7], "O17": [1.73, 8.74, 7.62], "O18": [1.25, 0.39, 7.02], "O19": [3.68, 3.66, 4.48], "O20": [5.0, 13.12, 2.47], "O21": [11.99, 0.79, 12.95], "O22": [4.02, 8.7, 11.58], "O23": [7.78, 6.25, 3.57], "O24": [12.68, 12.21, 3.57], "O25": [4.4, 11.35, 11.08], "O26": [12.05, 1.22, 8.35], "O27": [1.98, 10.83, 3.9], "O28": [2.11, 11.34, 6.67], "O29": [3.83, 9.26, 5.94], "O30": [6.47, 2.17, 0.2], "O31": [-1.19, 9.17, 7.66], "O32": [0.16, 3.59, 6.24], "O33": [1.64, 0.34, 9.79], "O34": [12.13, 8.07, 13.01], "O35": [10.97, 7.43, 2.47], "O36": [5.68, 8.25, 3.86], "O37": [4.65, 11.35, 7.49], "O38": [1.65, 1.95, 4.9], "O39": [4.26, 2.11, 2.54], "O40": [10.07, 9.41, 12.48], "O41": [11.84, 9.55, 3.78], "O42": [2.25, 11.33, 9.26], "O43": [6.48, 0.33, 7.08], "O44": [8.61, 3.79, -0.59], "O45": [3.12, 0.14, 3.64], "O46": [8.27, 9.63, 4.52], "O47": [7.62, 7.46, 6.26], "O48": [11.5, 10.67, 6.2], "O49": [10.76, 1.0, 2.56], "O50": [3.85, 9.32, 8.99], "O51": [3.88, 8.53, 1.45], "O52": [2.83, 11.77, 1.5], "O53": [11.77, -0.79, 10.61], "O54": [11.85, 0.47, 5.69], "O55": [2.2, 6.17, 1.03], "O56": [5.01, 5.5, 3.34], "O57": [4.21, 12.28, 4.95], "O58": [10.28, 10.19, 9.89], "O59": [10.66, 4.45, 6.4], "O60": [8.38, 12.39, 1.83], "O61": [3.65, 6.07, 6.01], "O62": [10.01, 11.61, 3.8], "O63": [8.9, 14.14, 9.65], "O64": [2.97, 7.12, 3.47], "O65": [6.19, 7.43, 1.42], "O66": [2.41, 10.97, 12.31], "O67": [12.0, 5.85, 4.47], "O68": [-0.27, 11.7, 8.21], "O69": [11.75, 3.27, 4.19], "O70": [9.22, 2.01, 4.72], "O71": [12.84, 6.61, 9.52], "O72": [7.07, 1.95, 2.59], "O73": [10.3, 7.69, 5.16], "O74": [7.84, -1.38, 4.37], "O75": [8.83, 7.29, 0.8], "O76": [4.69, 13.44, 13.09], "O77": [9.98, 12.03, 7.99], "O78": [1.44, 8.76, 0.42], "O79": [9.42, 1.2, 13.67], "O80": [9.31, 9.51, 7.31], "O81": [12.42, 10.51, 11.88], "W82": [10.42, 0.08, 0.76], "W83": [8.84, 8.55, 5.81], "W84": [10.17, 8.3, 1.12], "W85": [11.03, 10.37, 7.79], "W86": [3.24, 5.53, 4.47], "W87": [8.04, 2.96, 0.77], "W88": [10.68, 10.76, 11.52], "W89": [5.53, 9.05, 2.37], "W90": [1.42, 12.69, 8.39], "W91": [2.29, 7.68, 1.8], "W92": [3.25, 9.88, 10.64], "W93": [4.38, 12.97, 6.67], "W94": [8.23, 11.22, 3.16], "W95": [5.67, 1.24, 1.8], "W96": [0.79, 9.82, 12.6], "W97": [4.19, 11.71, 12.94], "W98": [12.21, 4.47, 5.7], "W99": [10.27, 2.46, 3.47], "W100": [3.35, 1.84, 4.35], "W101": [12.07, 7.75, 4.24], "W102": [3.25, 11.8, 3.35], "W103": [0.23, 1.73, 6.3], "W104": [11.56, 11.19, 2.84], "W105": [6.52, 5.95, 2.47], "W106": [3.18, 10.04, 7.29], "W107": [0.15, 7.91, 7.59], "Re108": [10.35, 13.43, 9.11]}}, "gap_in_hse06_ev": 3.77, "gap_in_r2scan_ev": 2.73, "levels": [{"charges": "+1/0", "above_valence_edge_in_hse06_ev": 3.25, "below_conduction_edge_in_hse06_ev": 0.52, "above_valence_edge_in_r2scan_ev": 2.61}, {"charges": "0/−1", "above_valence_edge_in_hse06_ev": 3.54, "below_conduction_edge_in_hse06_ev": 0.23, "above_valence_edge_in_r2scan_ev": 2.72}, {"charges": "−1/−2", "above_valence_edge_in_hse06_ev": 3.29, "below_conduction_edge_in_hse06_ev": 0.48, "above_valence_edge_in_r2scan_ev": 2.56, "notes_on_hse06": ["Here a carrier lies mainly on the film's atoms beyond the defect's first neighbours at charge −2, in a trap that the film has anyway or that the defect made."]}, {"charges": "−2/−3", "above_valence_edge_in_hse06_ev": 3.44, "below_conduction_edge_in_hse06_ev": 0.33, "above_valence_edge_in_r2scan_ev": 2.63, "notes_on_hse06": ["Here a carrier lies mainly on the film's atoms beyond the defect's first neighbours at charge −2 and −3, in a trap that the film has anyway or that the defect made."]}, {"charges": "0/−2", "above_valence_edge_in_hse06_ev": 3.41, "below_conduction_edge_in_hse06_ev": 0.35, "above_valence_edge_in_r2scan_ev": 2.64, "notes_on_hse06": ["Here a carrier lies mainly on the film's atoms beyond the defect's first neighbours at charge −2, in a trap that the film has anyway or that the defect made."]}], "vertical_levels": [{"from_charge": "0", "to_charge": "+1", "above_valence_edge_in_hse06_ev": 1.31, "below_conduction_edge_in_hse06_ev": 2.45}, {"from_charge": "−1", "to_charge": "0", "above_valence_edge_in_hse06_ev": 2.72, "below_conduction_edge_in_hse06_ev": 1.04}], "u_by_charge_in_hse06_ev": {"0": 0.29}, "states_in_hse06": [{"charge": "+1", "unpaired_electrons": 0, "lowest_of_the_charges_tried_at_fermi_levels": "below 3.25 eV", "formation_energy_in_r2scan_ev": -0.11, "correction_included_in_hse06_ev": 0.03, "bonds_of_the_added_Re": "O at 1.67, O at 1.68, O at 1.77, O at 1.78 Å", "unpaired_electrons_tried_in_either_method": [0], "starts": {"HSE06": 1, "r²SCAN": 9}, "largest_force_ev_per_angstrom": 0.024, "relaxed_positions_of_atoms_that_moved_over_0.15_angstrom": {"O10": [9.99, 12.15, 12.16], "O18": [1.15, 0.52, 7.15], "O21": [12.19, 0.85, 12.94], "O23": [7.7, 6.06, 3.63], "O26": [11.86, 1.29, 8.24], "O28": [1.96, 11.33, 6.74], "O29": [3.66, 9.26, 5.95], "O30": [6.56, 2.06, 0.15], "O40": [9.9, 9.21, 12.47], "O47": [7.62, 7.62, 6.24], "O48": [11.51, 10.8, 6.28], "O53": [9.84, 0.73, 10.09], "O60": [8.52, 12.28, 1.59], "O63": [8.51, 14.53, 7.35], "O68": [-0.38, 11.84, 8.33], "O71": [12.63, 6.7, 9.57], "O72": [7.19, 1.84, 2.51], "O74": [7.94, -1.27, 4.12], "O75": [8.86, 7.14, 0.89], "O77": [9.91, 12.17, 8.03], "O79": [9.58, 1.18, 13.57], "O80": [9.28, 9.68, 7.3], "O81": [12.34, 10.34, 11.88], "W82": [10.62, 0.13, 0.69], "W88": [10.61, 10.52, 11.59], "W94": [8.29, 11.22, 2.99], "W105": [6.5, 5.8, 2.48], "Re108": [9.68, 13.9, 8.36]}}, {"charge": "0", "unpaired_electrons": 1, "carriers": "on or beside the defect", "lowest_of_the_charges_tried_at_fermi_levels": "above 3.25 eV and below 3.41 eV", "formation_energy_in_r2scan_ev": 2.5, "bonds_of_the_added_Re": "O at 1.67, O at 1.68, O at 1.88, O at 1.88 Å", "atoms_with_most_spin": [{"atom": "Re108", "spin": 0.64}], "unpaired_electrons_tried_in_either_method": [1], "starts": {"HSE06": 1, "r²SCAN": 14}, "largest_force_ev_per_angstrom": 0.044, "relaxed_positions_of_atoms_that_moved_over_0.15_angstrom": {"O1": [1.53, 5.23, 4.72], "O5": [-0.07, 6.42, 6.7], "O10": [9.98, 12.15, 12.17], "O13": [5.03, 10.97, 0.34], "O17": [1.6, 8.79, 7.72], "O18": [1.25, 0.53, 7.14], "O21": [12.14, 0.88, 12.93], "O26": [11.82, 1.16, 8.24], "O29": [3.65, 9.24, 5.97], "O31": [-1.25, 9.35, 7.61], "O40": [9.91, 9.21, 12.42], "O48": [11.47, 10.85, 6.19], "O53": [9.65, 0.67, 10.22], "O58": [10.24, 10.34, 9.87], "O60": [8.52, 12.28, 1.6], "O61": [3.79, 6.01, 6.05], "O63": [8.37, 14.69, 7.41], "O71": [12.58, 6.79, 9.58], "O74": [7.93, -1.29, 4.13], "O75": [8.86, 7.14, 0.85], "O77": [10.02, 12.24, 7.99], "O80": [9.27, 9.69, 7.25], "O81": [12.35, 10.36, 11.85], "W82": [10.6, 0.12, 0.7], "W85": [10.94, 10.63, 7.77], "W88": [10.61, 10.54, 11.56], "W94": [8.29, 11.21, 2.99], "W107": [-0.02, 8.03, 7.64], "Re108": [9.45, 13.97, 8.46]}}, {"charge": "−1", "unpaired_electrons": 0, "carriers": "on or beside the defect", "formation_energy_in_r2scan_ev": 5.22, "correction_included_in_hse06_ev": 0.03, "bonds_of_the_added_Re": "O at 1.68, O at 1.69, O at 1.92, O at 1.94 Å", "other_minima": [{"uncorrected_energy_over_this_in_hse06_ev": -0.12, "unpaired_electrons": 2, "carriers": "some trapped elsewhere in the film"}], "unpaired_electrons_tried_in_either_method": [0, 2], "starts": {"HSE06": 2, "r²SCAN": 23}, "largest_force_ev_per_angstrom": 0.036, "relaxed_positions_of_atoms_that_moved_over_0.15_angstrom": {"O1": [1.55, 5.23, 4.76], "O5": [-0.09, 6.42, 6.72], "O10": [9.99, 12.15, 12.18], "O13": [5.05, 11.06, 0.3], "O17": [1.6, 8.81, 7.74], "O18": [1.3, 0.55, 7.15], "O21": [12.15, 0.88, 12.96], "O22": [4.09, 8.86, 11.57], "O25": [4.26, 11.51, 11.04], "O26": [11.8, 1.03, 8.26], "O29": [3.64, 9.23, 5.99], "O31": [-1.25, 9.34, 7.62], "O33": [1.61, 0.27, 9.95], "O40": [9.91, 9.21, 12.43], "O48": [11.37, 10.81, 6.16], "O53": [9.5, 0.61, 10.27], "O60": [8.52, 12.26, 1.61], "O61": [3.81, 6.02, 6.06], "O63": [8.35, 14.73, 7.39], "O71": [12.59, 6.79, 9.61], "O74": [7.92, -1.31, 4.13], "O75": [8.89, 7.14, 0.83], "O76": [4.53, 13.58, 13.1], "O77": [10.04, 12.24, 8.01], "O80": [9.22, 9.65, 7.3], "O81": [12.35, 10.36, 11.85], "W82": [10.61, 0.11, 0.72], "W84": [10.21, 8.16, 1.15], "W85": [10.89, 10.66, 7.76], "W88": [10.62, 10.54, 11.57], "W94": [8.29, 11.19, 3.0], "W97": [4.11, 11.84, 12.92], "W98": [12.16, 4.49, 5.85], "W103": [0.08, 1.72, 6.44], "W107": [-0.02, 8.04, 7.68], "Re108": [9.33, 13.96, 8.5]}}, {"charge": "−2", "unpaired_electrons": 1, "carriers": "some trapped elsewhere in the film", "lowest_of_the_charges_tried_at_fermi_levels": "above 3.41 eV and below 3.44 eV", "formation_energy_in_r2scan_ev": 7.79, "correction_included_in_hse06_ev": -0.05, "bonds_of_the_added_Re": "O at 1.68, O at 1.69, O at 1.93, O at 1.94 Å", "atoms_with_most_spin": [{"atom": "W96", "spin": 0.59, "from_the_added_atom_angstrom": 7.8, "bonds": "O at 1.82, O at 1.89, O at 1.91, O at 1.94, O at 2.06, O at 2.09 Å"}, {"atom": "W91", "spin": 0.11, "from_the_added_atom_angstrom": 10.5, "bonds": "O at 1.69, O at 1.85, O at 1.86, O at 1.92, O at 1.93 Å"}], "other_minima": [{"uncorrected_energy_over_this_in_hse06_ev": 0.07, "unpaired_electrons": 3}], "unpaired_electrons_tried_in_either_method": [1, 3], "starts": {"HSE06": 4, "r²SCAN": 28}, "largest_force_ev_per_angstrom": 0.024, "relaxed_positions_of_atoms_that_moved_over_0.15_angstrom": {"O1": [1.47, 5.24, 4.73], "O5": [-0.09, 6.42, 6.73], "O8": [0.73, 7.99, 2.81], "O10": [9.99, 12.17, 12.19], "O13": [5.07, 10.97, 0.33], "O17": [1.6, 8.84, 7.71], "O18": [1.28, 0.54, 7.16], "O19": [3.57, 3.65, 4.38], "O21": [12.16, 0.88, 13.0], "O23": [7.77, 6.07, 3.67], "O26": [11.8, 1.04, 8.29], "O29": [3.66, 9.28, 6.0], "O31": [-1.25, 9.37, 7.62], "O33": [1.62, 0.29, 9.96], "O34": [12.08, 7.95, 13.11], "O35": [10.92, 7.33, 2.61], "O36": [5.67, 8.32, 4.0], "O40": [9.82, 9.25, 12.44], "O43": [6.34, 0.37, 7.13], "O48": [11.39, 10.85, 6.18], "O53": [9.5, 0.61, 10.31], "O58": [10.21, 10.33, 9.88], "O59": [10.59, 4.35, 6.49], "O60": [8.51, 12.26, 1.62], "O63": [8.33, 14.77, 7.44], "O65": [6.23, 7.37, 1.6], "O67": [11.91, 5.84, 4.61], "O68": [-0.32, 11.84, 8.26], "O71": [12.61, 6.82, 9.58], "O73": [10.33, 7.82, 5.25], "O74": [7.92, -1.34, 4.14], "O75": [8.91, 7.1, 0.8], "O77": [10.04, 12.26, 8.03], "O80": [9.22, 9.69, 7.3], "O81": [12.31, 10.35, 11.85], "W82": [10.61, 0.1, 0.75], "W84": [10.21, 8.13, 1.18], "W85": [10.89, 10.69, 7.78], "W88": [10.57, 10.54, 11.58], "W94": [8.29, 11.17, 3.0], "W98": [12.15, 4.48, 5.88], "W103": [0.07, 1.72, 6.46], "W106": [3.05, 10.11, 7.33], "W107": [-0.02, 8.07, 7.64], "Re108": [9.32, 13.98, 8.54]}}, {"charge": "−3", "unpaired_electrons": 2, "carriers": "some trapped elsewhere in the film", "lowest_of_the_charges_tried_at_fermi_levels": "above 3.44 eV", "formation_energy_in_r2scan_ev": 10.42, "correction_included_in_hse06_ev": -0.17, "bonds_of_the_added_Re": "O at 1.68, O at 1.69, O at 1.92, O at 1.95 Å", "atoms_with_most_spin": [{"atom": "W96", "spin": 0.58, "from_the_added_atom_angstrom": 7.9, "bonds": "O at 1.81, O at 1.89, O at 1.92, O at 1.94, O at 2.06, O at 2.08 Å"}, {"atom": "W82", "spin": 0.58, "from_the_added_atom_angstrom": 5.2, "bonds": "O at 1.69, O at 1.96, O at 1.96, O at 2.02, O at 2.03, O at 2.18 Å"}, {"atom": "W87", "spin": 0.14, "from_the_added_atom_angstrom": 5.8, "bonds": "O at 1.68, O at 1.83, O at 1.89, O at 2.03, O at 2.07, O at 2.27 Å"}, {"atom": "W91", "spin": 0.14, "from_the_added_atom_angstrom": 10.5, "bonds": "O at 1.69, O at 1.85, O at 1.87, O at 1.91, O at 1.94 Å"}], "other_minima": [{"uncorrected_energy_over_this_in_hse06_ev": 0.09, "unpaired_electrons": 2}, {"uncorrected_energy_over_this_in_hse06_ev": 0.26, "unpaired_electrons": 4}, {"uncorrected_energy_over_this_in_hse06_ev": 0.4, "unpaired_electrons": 0}, {"uncorrected_energy_over_this_in_hse06_ev": 0.43, "unpaired_electrons": 4}], "unpaired_electrons_tried_in_either_method": [0, 2, 4], "starts": {"HSE06": 6, "r²SCAN": 28}, "largest_force_ev_per_angstrom": 0.036, "relaxed_positions_of_atoms_that_moved_over_0.15_angstrom": {"O1": [1.47, 5.22, 4.69], "O4": [11.17, 12.22, 1.35], "O5": [-0.07, 6.4, 6.71], "O8": [0.75, 7.99, 2.79], "O10": [10.06, 12.08, 12.17], "O13": [5.11, 11.06, 0.31], "O17": [1.63, 8.84, 7.69], "O18": [1.3, 0.56, 7.18], "O21": [12.09, 0.94, 12.94], "O22": [4.18, 8.8, 11.53], "O23": [7.76, 5.99, 3.67], "O26": [11.81, 1.05, 8.3], "O31": [-1.23, 9.35, 7.61], "O33": [1.65, 0.27, 9.97], "O34": [12.11, 7.9, 13.12], "O35": [10.93, 7.32, 2.61], "O36": [5.71, 8.33, 4.04], "O40": [9.87, 9.19, 12.45], "O48": [11.41, 10.84, 6.19], "O51": [3.96, 8.52, 1.59], "O53": [9.48, 0.59, 10.3], "O55": [2.37, 6.12, 1.04], "O60": [8.55, 12.24, 1.6], "O63": [8.36, 14.75, 7.43], "O65": [6.24, 7.37, 1.63], "O71": [12.64, 6.8, 9.55], "O73": [10.36, 7.8, 5.26], "O74": [7.97, -1.35, 4.13], "O75": [8.93, 7.07, 0.8], "O76": [4.47, 13.57, 13.1], "O77": [10.07, 12.26, 8.04], "O78": [1.53, 8.65, 0.46], "O80": [9.24, 9.69, 7.3], "O81": [12.37, 10.29, 11.86], "W82": [10.6, 0.14, 0.73], "W84": [10.22, 8.11, 1.17], "W85": [10.91, 10.67, 7.79], "W88": [10.63, 10.48, 11.57], "W94": [8.34, 11.16, 2.99], "W103": [0.07, 1.72, 6.46], "W105": [6.52, 5.8, 2.53], "W107": [0.01, 8.06, 7.61], "Re108": [9.34, 13.97, 8.54]}}]}